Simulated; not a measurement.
{"title": "Br* + H* → HBr(g), at neighbouring atoms of two dimers in one row (Ge–Br and Ge–H) on otherwise H-covered Ge(001)-2×1", "sort": "recombinative desorption", "process": "epitaxy on Ge from the vapour, or its doping, pretreatment or contamination", "equation": "Br* + H* → HBr(g)", "surface": "H-covered Ge(001)-2×1: rows of dimers, eight to a cell. Each dangling bond bears H, except at the reacting site. The site is neighbouring atoms of two dimers in one row (Ge and Ge), of which the first bears Br and the second H. In the equation, * marks a group on the surface.", "series": [{"series": "recombinative desorption, as the reaction changes (crystal: Ge; face: (001)-2×1; cover of the other sites: H; site: neighbouring atoms of two dimers in one row)", "what_changes": "the reaction", "here": "Br* + H* → HBr(g), at neighbouring atoms of two dimers in one row (Ge–Br and Ge–H)"}, {"series": "recombinative desorption, as the crystal changes (reaction: Br* + H* → HBr(g); face: (001)-2×1; cover of the other sites: H; site: neighbouring atoms of two dimers in one row)", "what_changes": "the crystal", "here": "Ge, at neighbouring atoms of two dimers in one row (Ge–Br and Ge–H)"}, {"series": "recombinative desorption, as the site changes (reaction: Br* + H* → HBr(g); crystal: Ge; face: (001)-2×1; cover of the other sites: H)", "what_changes": "the site", "here": "at neighbouring atoms of two dimers in one row (Ge–Br and Ge–H)"}, {"series": "recombinative desorption, as the cover of the other sites changes (reaction: Br* + H* → HBr(g); crystal: Ge; face: (001)-2×1; at neighbouring atoms of two dimers in one row (Ge–Br and Ge–H))", "what_changes": "the cover of the other sites", "here": "H"}, {"series": "recombinative desorption, as the site's atoms change (reaction: Br* + H* → HBr(g); crystal: Ge; face: (001)-2×1; cover of the other sites: H; site: neighbouring atoms of two dimers in one row)", "what_changes": "the site's atoms", "here": "at neighbouring atoms of two dimers in one row (Ge–Br and Ge–H)"}], "method": {"slab": "The slab has 7 atomic layers, and was built at the bulk's r²SCAN+rVV10 lattice constants. Its lowest two layers are held, as is the underside's ending of H. The top's reconstruction and cover were chosen, and weren't tested against others. For this record DFT relaxed all but the 64 held atoms of the slab's 160 (Ge₁₁₂H₄₇Br), in a periodic cell of 16.00 by 16.00 Å at 90° (2.56 nm²) that is 25 Å high.", "dft": "Plane-wave PAW DFT in our DFT code, with a cutoff of 510 eV (around which the plane waves fade out), the single k-point (0.25, 0.25), Gaussian smearing of 0.02 eV and a dipole correction. Each gas is one molecule in a box, at the same cutoff. Structures were converged on r²SCAN+rVV10's own forces, to 0.03 eV/Å unless a doubt says otherwise, by our optimiser, in which a learned potential only chooses the next point. Each energy is then a single point with a search for lower electronic states, magnetic ones included. The values in HSE06-D3(BJ), rev-vdW-DF2 and RPBE are such single points on r²SCAN+rVV10's structures, and not those methods' own minima or saddles. RPBE has no dispersion term, so can put a state that dispersion binds, as it does a large adsorbed molecule, far too high.", "search": "Paths were searched with the potential PET-MAD (PET-MAD-S 1.6, learned from r²SCAN without spin), with D3(BJ) added. From 1 choice of reacting atoms it relaxed 95 poses with the bonds half made, tried to climb from 1 of them to saddles, and drove the bonds from 10 other starts, and found 11 paths, repeats included. One of the lowest paths was then tried in DFT. A lower path, or another reaction altogether, may exist.", "clusters": "A value “on a cluster” is the slab's in HSE06-D3(BJ), plus the named method's less HSE06-D3(BJ)'s on H15BrGe9, which is cut from each structure around the reacting atoms, with H on its 12 cut bonds. A gas is its own cluster. Those runs are our DFT code's, all-electron and scalar-relativistic, with the functionals in x2c-TZVPPall with added diffuse functions, and with no counterpoise correction. Whatever the cluster leaves out, such as most of a molecule's binding by dispersion, stays the hybrid's. As a test of the cut, the change from r²SCAN+rVV10 to HSE06-D3(BJ) in the reaction energy differs by 0.01 eV between cluster and slab, or 0% of that value.", "zero_point_terms": "They are harmonic, from the vibrations of 11 atoms at and around the reacting bonds, with all the others held. Each is for r²SCAN+rVV10's own states, and needn't suit a method whose value is between others."}, "known_errors": ["This sort of step missed our check against measurements. Against 6 measured barriers to the desorption of H₂ from Si, Ge and diamond, and of HCl and HBr from Ge, with zero-point terms added and the lowest of our mechanisms for each, r²SCAN+rVV10 was off by 0.33 eV on average (15% of their mean size), and too high in 4. On the same structures the error was 0.34 eV (15%) in HSE06-D3(BJ), 0.43 eV (19%) in rev-vdW-DF2, 0.49 eV (21%) in RPBE. Of 8 differences over 0.3 eV between those cases, r²SCAN+rVV10 had the right sign in 8, and was off by 0.63 eV (39%) on average. Most of the references rest on desorption peaks with an assumed prefactor, and are uncertain by about 15%. The largest misses, on diamond, are each for one mechanism. ", "In 94 random steps of this kind, a second search with two to four times the tries found a path more than 0.1 eV lower, or one with no barrier, in 6, where barriers averaged 1.0 eV. Six slower ones hadn't ended, and neither search can find a mechanism that wasn't among its routes.", "On our structures, mostly of non-metals, VASP's single points repeated 133 of r²SCAN+rVV10's barriers to 0.008 eV on average (1% of their mean size), and 159 reaction energies to 0.012 eV (1%). A finer k-mesh moved such values by under 0.01 eV on average (under 1%), and by 0.17 eV at most.", "Energies are electronic ones, extrapolated to no smearing, with no zero-point, thermal or entropy terms and no spin–orbit coupling. They hold for this slab and coverage, and the slab's size wasn't varied for this case."], "reacting_bonds": {"site_and_mechanism": "the two groups join and leave", "bonds_to_form": ["Br160–H159"], "bonds_to_break": ["Ge15–H159"], "bonds_free_to_break_or_stay": ["Ge11–Br160"]}, "outcome": "No saddle was found. The atoms were dragged into the product's bonding, and fell out of it when they were let go. So as far as it was followed, the step needs only the rise to the products apart. The rest of the way to the gas wasn't calculated.", "values": [{"quantity": "rise with no saddle", "definition": "The energy of the products apart less that of the surface before the step. r²SCAN+rVV10 found no saddle on the way. The other methods didn't test for one.", "eV": {"r²SCAN+rVV10": 2.55, "HSE06-D3(BJ)": 2.58, "rev-vdW-DF2": 2.1, "RPBE": 1.81, "ωB97M-V on a cluster": 2.65}, "agreement": "The slab's 3 methods with dispersion span 0.48 eV, or 19% of r²SCAN+rVV10's value.", "zero_point_term_to_add_eV": {"r²SCAN+rVV10": -0.07}}, {"quantity": "reaction energy", "definition": "The energy of the products apart less that of the surface before the step. It's negative where the step releases energy. The surface after is the lowest of 3 relaxed forms.", "eV": {"r²SCAN+rVV10": 2.55, "HSE06-D3(BJ)": 2.58, "rev-vdW-DF2": 2.1, "RPBE": 1.81, "ωB97M-V on a cluster": 2.65}, "agreement": "The slab's 3 methods with dispersion agree on the sign, and span 0.48 eV, or 19% of r²SCAN+rVV10's value. RPBE, without dispersion, has the same sign as r²SCAN+rVV10.", "zero_point_term_to_add_eV": {"r²SCAN+rVV10": -0.07}}], "states": {"about": "All of these are r²SCAN+rVV10's, unless a key names another method. An atom's number is its place in the cell, and a bonded neighbour is any atom within about 1.3 times the sum of the covalent radii, which at a saddle can be a mere contact. Energies count from the surface before the step, with any arriving gas far away. Stiff vibrations are the harmonic ones above 1300 cm⁻¹, of the atoms around the reacting bonds alone. Bader's charges are left out where their basins were doubtful, and on a slab with covalent bonds between like atoms, where their signs can mislead. Löwdin's are on another scale, and are too positive by the electrons that their orbitals miss, as their mean shows. A slab's gap and edges are those of the whole thin slab at its k-points, surface states and underside included, so they aren't the material's own. Those points omit Γ, so they can overstate even the slab's gap, and serve only to compare states. Where a molecule has no bound empty level, its LUMO is a state of its box. The dipole is the whole cell's, and is positive where its positive end is on top.", "in_order": [{"state": "the surface before the step", "is": "a minimum", "energy_eV": 0.0, "lengths_Å": {"Br160–H159": 4.06, "Ge15–H159": 1.54, "Ge11–Br160": 2.35}, "stiff_vibrations_per_cm": [2055, 2063, 2067], "bonded_neighbours_Å": {"Ge11": "Br160 2.35, Ge23 2.45, Ge27 2.45, Ge12 2.51", "Ge15": "H159 1.54, Ge27 2.45, Ge31 2.45, Ge16 2.49", "H159": "Ge15 1.54", "Br160": "Ge11 2.35"}, "loewdin_charges_e": {"Ge11": 0.24, "Ge15": 0.1, "H159": -0.01, "Br160": -0.23, "mean of all atoms": 0.03}, "gap_eV": {"r²SCAN+rVV10": 1.78, "HSE06-D3(BJ)": 2.17}, "band_edges_from_the_vacuum_eV": {"r²SCAN+rVV10": {"highest_filled": -5.26, "lowest_empty": -3.48}, "HSE06-D3(BJ)": {"highest_filled": -5.44, "lowest_empty": -3.27}}, "dipole_e_Å": -0.02}, {"state": "the path's start", "is": "a minimum", "energy_eV": 0.0, "lengths_Å": {"Br160–H159": 4.06, "Ge15–H159": 1.54, "Ge11–Br160": 2.35}}, {"state": "the path's end", "is": "no minimum, but the point to which the atoms were dragged", "energy_eV": 2.34, "lengths_Å": {"Br160–H159": 1.42, "Ge15–H159": 3.35, "Ge11–Br160": 4.23}}, {"state": "the surface after the step", "is": "a minimum", "stiff_vibrations_per_cm": [2024, 2050], "bonded_neighbours_Å": {"Ge11": "Ge27 2.51, Ge23 2.52, Ge12 2.58", "Ge15": "Ge27 2.42, Ge31 2.43, Ge16 2.51"}, "loewdin_charges_e": {"Ge11": -0.1, "Ge15": 0.18, "mean of all atoms": 0.03}, "gap_eV": {"r²SCAN+rVV10": 0.87, "HSE06-D3(BJ)": 1.2}, "band_edges_from_the_vacuum_eV": {"r²SCAN+rVV10": {"highest_filled": -5.06, "lowest_empty": -4.19}, "HSE06-D3(BJ)": {"highest_filled": -5.19, "lowest_empty": -3.99}}, "dipole_e_Å": 0.12}, {"state": "the leaving gas", "is": "a molecule of HBr", "lengths_Å": {"Br160–H159": 1.42}, "stiff_vibrations_per_cm": [2636], "bonded_neighbours_Å": {"H159": "Br160 1.42", "Br160": "H159 1.42"}, "loewdin_charges_e": {"H159": 0.22, "Br160": -0.14, "mean of all atoms": 0.04}, "homo_lumo_gap_eV": {"r²SCAN+rVV10": 6.8, "HSE06-D3(BJ)": 7.32}}]}, "structures": {"about": "Positions in Å of the reacting groups and the atoms that hold them, with the vacuum along +z. The slab is periodic in its plane, so two bonded atoms may be printed a cell apart. The minima and saddles are r²SCAN+rVV10's.", "the path's start": "Ge11 8.77 8.00 15.27; Ge12 11.27 8.00 15.33; Ge15 8.75 12.01 15.34; Ge16 11.25 12.00 15.34; Ge23 8.11 5.97 14.06; Ge27 8.11 10.03 14.06; Ge31 8.12 14.00 14.07; H159 8.21 12.00 16.78; Br160 7.92 8.00 17.46", "the surface after the step": "Ge11 8.61 7.94 15.79; Ge12 11.16 7.97 15.40; Ge15 8.84 11.90 14.91; Ge16 11.32 11.98 15.27; Ge23 8.14 6.09 14.14; Ge27 8.07 9.75 14.13; Ge31 8.09 14.03 14.02"}, "run_times": ["relaxations with the learned potential PET-MAD and D3(BJ) (160 atoms): 30 s on 8 vCPUs (AMD EPYC).", "search for the step's paths with the learned potential PET-MAD and D3(BJ) (160 atoms): 943 s on 16 vCPUs (AMD EPYC).", "r²SCAN+rVV10 relaxation in our DFT code, with the learned potential PET-MAD choosing the steps, 6 runs (158 to 160 atoms): 94 to 540 s each on 16 vCPUs (AMD EPYC).", "r²SCAN+rVV10 single point in our DFT code, with a search for lower electronic states, 8 runs (158 to 160 atoms): 210 to 984 s each on 16 vCPUs (AMD EPYC, Intel Xeon).", "r²SCAN+rVV10 search for saddles and their ends in our DFT code, with the learned potential PET-MAD choosing the steps (160 atoms): 6,183 s on 16 vCPUs (AMD EPYC).", "r²SCAN+rVV10 relaxation of a molecule in our DFT code, with the learned potential PET-MAD choosing the steps (2 atoms): 15 s on 8 vCPUs (AMD EPYC).", "r²SCAN+rVV10 single point of a molecule in our DFT code, with a search for lower electronic states (2 atoms): 16 s on 8 vCPUs (AMD EPYC).", "rev-vdW-DF2 single point of a molecule in our DFT code, with a search for lower electronic states (2 atoms): 13 s on 8 vCPUs (AMD EPYC).", "RPBE single point of a molecule in our DFT code, with a search for lower electronic states (2 atoms): 8 s on 8 vCPUs (AMD EPYC).", "HSE06-D3(BJ) single point of a molecule in our DFT code, with a search for lower electronic states (2 atoms): 14 s on 8 vCPUs (AMD EPYC).", "rev-vdW-DF2 single point in our DFT code, with a search for lower electronic states, 2 runs (158 to 160 atoms): 122 to 134 s each on 16 vCPUs (AMD EPYC).", "RPBE single point in our DFT code, with a search for lower electronic states, 2 runs (158 to 160 atoms): 114 to 127 s each on 16 vCPUs (AMD EPYC).", "HSE06-D3(BJ) single point in our DFT code, with a search for lower electronic states, 2 runs (158 to 160 atoms): 35 to 38 s each on one H200.", "r²SCAN+rVV10 force constants by finite differences in our DFT code, 2 runs (158 to 160 atoms): 1,075 to 1,359 s each on 16 vCPUs (AMD EPYC).", "r²SCAN+rVV10 force constants by finite differences in our DFT code (2 atoms): 23 s on 8 vCPUs (AMD EPYC).", "single points of a molecule or a capped cluster in HSE06-D3(BJ), ωB97M-V, r²SCAN+rVV10, in a triple-zeta basis, in our DFT code (25 atoms): 15 s on 16 vCPUs (AMD EPYC).", "single points of a molecule or a capped cluster in HSE06-D3(BJ), ωB97M-V, r²SCAN+rVV10, in a triple-zeta basis, in our DFT code, 2 runs (2 to 23 atoms): 5 to 23 s each on 8 vCPUs (AMD EPYC)."]}